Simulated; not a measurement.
{"formula": "Zn2In2S5", "space_group": "P6_3mc", "property": "electronic permittivity and Born charges", "method": {"name": "HSE06 perturbation theory, with the ions held, on the structure from r²SCAN+rVV10", "program": "dft", "known_error": "In our tests of HSE06 on 19 crystals without moments, the electronic permittivity was typically 2% from the measured one, and at worst 35% too low."}, "notes": ["The structure's stability wasn't tested in HSE06."], "caution": "Some of these results are doubtful; see the notes after them.", "structure": {"cell": {"a": 3.864, "c": 30.315}, "sites": [["Zn", "2b", "1/3", "2/3", 0], ["Zn", "2b", "1/3", "2/3", 0.2538], ["In", "2a", 0, 0, 0.3763], ["In", "2b", "1/3", "2/3", 0.6433], ["S", "2b", "1/3", "2/3", 0.1096], ["S", "2b", "1/3", "2/3", 0.3273], ["S", "2b", "1/3", "2/3", 0.5207], ["S", "2b", "1/3", "2/3", 0.7255], ["S", "2b", "1/3", "2/3", 0.919]], "relaxed_in": "r²SCAN+rVV10", "starting_structure": "a calculated one from the Materials Project"}, "values": {"electronic_permittivity": null, "refractive_index": null, "principal_refractive_indices": null, "birefringence": null, "reflectance_below_the_gap": null, "electronic_polarisability_Å3_per_formula_unit": null, "electronic_permittivity_tensor": null, "born_charges_e": null}, "ground_state": {"method": "r²SCAN+rVV10", "program": "dft", "energy_above_hull_meV_per_atom": 85, "magnetic_order": "none"}, "notes_on_the_results": {"notes": ["The numbers that follow are only as calculated, and are too unsure to count as results. The response to a field didn't converge with the k-points of our usual mesh, and no finer one was run.", "Electronic permittivity ε∞, with the ions held: 6.07 in the plane of a and b and 6.91 along c, with a mean of 6.35. Well below the gap and above the vibrations, the mean gives a refractive index of 2.520, and the birefringence is 0.165, with the higher index for a field along c.", "Born charges in e, as means over directions, with their range over an element's sites: Zn +2.08 to +2.14, In +2.84 to +3.54, S −2.33 to −1.46.", "Where the gap without exact exchange is narrow or closed, as it is here, HSE06's electronic permittivity can be far off.", "The remaining notes are on the crystal's structure and ground state.", "In r²SCAN+rVV10, a gap as narrow as this crystal's is often half the real one, or less."]}, "run_times": {"this_property": ["HSE06 single point (18 atoms, 36 k-points): 31 s on 16 vCPUs (AMD EPYC).", "HSE06 DFPT permittivity and Born charges with their ground state (18 atoms, 36 k-points): 10 min on 32 vCPUs (AMD EPYC).", "Together these used 5.7 vCPU-hours."]}}